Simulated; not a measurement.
{"formula": "VPt4Zn3", "space_group": "P4/mmm", "property": "magnetic moments under pressure", "method": {"name": "r²SCAN, from cells of slightly less and more volume with the shape and atoms relaxed, at 0 K", "program": "dft", "known_error": "In our tests of r²SCAN on three strongly magnetic metals, the net moment's fall with pressure was within 12% of the measured one in two of them, but three times too small in YFe₂, and in 29 crystals whose d ln m/d ln V was 1 or more, another meta-GGA found no magnetic order in half, and typically differed by a factor of two in the rest."}, "notes": ["The values leave out spin–orbit coupling.", "The remaining notes are on the crystal's structure and ground state.", "r²SCAN can give a metal moments that are too large, or that the real one lacks, and can choose the wrong order."], "values": {"log_moment_slope_with_log_volume": 1.86, "hydrostatic_bulk_modulus_GPa": 198}, "structure": {"cell": {"a": 2.822, "c": 14.316}, "sites": [["V", "1a", 0, 0, 0], ["Pt", "2h", 0.5, 0.5, 0.1275], ["Pt", "2h", 0.5, 0.5, 0.3764], ["Zn", "1b", 0, 0, 0.5], ["Zn", "2g", 0, 0, 0.2542]], "relaxed_in": "r²SCAN", "starting_structure": "a calculated one from the Alexandria database"}, "ground_state": {"method": "r²SCAN", "program": "dft", "energy_above_hull_meV_per_atom": 9, "magnetic_order": "antiferromagnetic"}, "notes_on_the_results": {"notes": ["With 2% less and more volume (steps of 0.02 in ln V), and the shape and atoms relaxed, in the same magnetic order, the pressure changes by +4.17 and −3.76 GPa, which is a bulk modulus of 198 GPa. Each 1% of volume changes a by 0.32% and c by 0.36%.", "The integral of the spin density's size, which is 0.25 μB per atom, changes by −3.81% when squeezed and by +3.64% when stretched, so d ln m/d ln V is 1.86."]}, "run_times": {"this_property": ["r²SCAN relaxation in a fixed cell, 8 runs (16 atoms, 420 k-points, spin-polarised): from 40 s (2 steps) to 62 s (3 steps) on 16 vCPUs (AMD EPYC), summing to 6.8 min."]}}